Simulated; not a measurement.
{"formula": "PaON", "space_group": "Pnma", "property": "orbital make-up of the electronic states", "method": {"name": "r²SCAN, with Löwdin's projections of the states", "program": "our DFT code", "known_error": "In our tests on 61 crystals, our DFT code and VASP agreed within 0.05 eV on a centre and 1 point on a share nine times in ten, but another choice of orbitals often changes a share by 10 to 60% of itself, and typically moves a centre by 0.1 eV, or by 0.3 for an early metal's d and 0.7 for a metal's p."}, "notes": ["Our DFT code projects the states on free atoms' orbitals, made orthogonal by Löwdin's method, and our own script averages over energy, so counts and shares are approximate.", "A shell's centre is the mean energy of the middle 80% of its filled states, over all its element's atoms, and its marks are the means around their 10% and 90% points. Its count includes its share of the bonds, so a formally empty shell has one too.", "What a shell has below the lowest energy that is counted, as in the 2s bands of N, O and F, is left out, so its count can be short.", "Energies are from the valence-band top, and states are counted down to −12 eV. A shell may have gaps between its marks, so its centre is a mean and needn't be a level. Weight in a distant band can pull a mark far out, and the centre too.", "In reality the 5f states of Pa are much changed by spin–orbit coupling and by correlation, which are left out, so their figures are only a rough guide.", "The shares of the highest filled and the lowest empty state are means over any states that are degenerate with them. Those within 0.3 eV can differ, since a flatter band nearby can outweigh that state.", "The rest of the states lies in shells that aren't named, such as most elements' outer s, or in no orbital, as between the atoms. Most metals' empty p shells aren't projected on, so their neighbours' counts and shares take in part of that weight.", "The d shell of Pa is wide enough to take in part of the neighbours' states, so its weight in the filled states can be too high.", "The remaining notes are on the crystal's structure and ground state.", "Few compounds of Pa have been made, so a missing competing phase is likelier than usual.", "Where empty 5f levels set the gap, that in r²SCAN can be far narrower than a hybrid functional's, and we haven't tested it against measurement."], "values": {"filled_shells": {"Pa 6d": {"electrons_per_atom": 1.7, "centre_eV": -3.58, "lower_mark_eV": -7.1, "upper_mark_eV": -1.3}, "Pa 5f": {"electrons_per_atom": 1.5, "centre_eV": -1.78, "lower_mark_eV": -4.2, "upper_mark_eV": -0.5}, "O 2p": {"electrons_per_atom": 4.6, "centre_eV": -3.45, "lower_mark_eV": -4.9, "upper_mark_eV": -1.4}, "N 2p": {"electrons_per_atom": 3.7, "centre_eV": -1.7, "lower_mark_eV": -3.9, "upper_mark_eV": -0.4}}, "shares_within_0.3_eV_of_the_valence_band_top_percent": {"N 2p": 58, "Pa 5f": 20, "O 2p": 12, "Pa 6d": 4, "the rest": 5}, "shares_within_0.3_eV_of_the_conduction_band_bottom_percent": {"Pa 5f": 90, "Pa 6d": 7, "N 2p": 1, "O 2p": 1}, "shares_of_the_highest_filled_state_percent": {"N 2p": 61, "Pa 5f": 17, "O 2p": 12, "Pa 6d": 6, "the rest": 4}, "shares_of_the_lowest_empty_state_percent": {"Pa 5f": 99, "the rest": 1}}, "structure": {"cell": {"a": 7.622, "b": 3.822, "c": 5.416}, "sites": [["Pa", "4c", 0.1259, 0.25, 0.2366], ["O", "4c", 0.3818, 0.25, 0.9865], ["N", "4c", 0.3702, 0.25, 0.4864]], "relaxed_in": "r²SCAN", "starting_structure": "a calculated one from the Alexandria database"}, "ground_state": {"method": "r²SCAN", "program": "our DFT code", "energy_above_hull_meV_per_atom": 0, "magnetic_order": "none"}, "run_times": {"this_property": ["Our DFT code, r²SCAN single point with density of states (12 atoms, 140 k-points, 1,200-point k-mesh for the density of states): 29 s on 16 vCPUs (Intel Xeon)."]}}